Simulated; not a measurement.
{"formula": "Bi2Sn2O7", "space_group": "Fd-3m", "property": "band gap under pressure", "method": {"name": "r²SCAN, from cells of slightly less and more volume with the shape and atoms relaxed, at 0 K", "program": "dft", "known_error": "In our tests of r²SCAN on nine mostly stiff crystals without moments, the gap's dE/d ln V was on average 1.0 eV from the measured one and its dE/dP 7 meV per GPa, though a soft crystal's error per GPa can be many times that."}, "notes": ["The slopes leave out spin–orbit coupling, which can change them.", "The remaining notes are on the crystal's structure and ground state.", "A real form can lie above another if it is made at high pressure or temperature. DFT can also misrank two forms, as r²SCAN puts rutile above anatase, and hcp Co above bcc.", "With spin–orbit coupling a gap in r²SCAN is usually too narrow, so it needn't be nearer the real one than the gap without."], "caution": "The crystal's structure or ground state is in some doubt; see the notes after the results.", "values": {"gap_slope_with_pressure_meV_per_GPa": 5.9, "gap_slope_with_log_volume_eV": -1.03, "least_direct_gap_slope_with_log_volume_eV": -2.0, "hydrostatic_bulk_modulus_GPa": 176}, "structure": {"origin_choice": 2, "cell": {"a": 10.625}, "sites": [["Bi", "16c", 0, 0, 0], ["Sn", "16d", 0.5, 0.5, 0.5], ["O", "8a", 0.125, 0.125, 0.125], ["O", "48f", 0.4191, 0.125, 0.125]], "relaxed_in": "r²SCAN", "starting_structure": "a calculated one from the Materials Project"}, "ground_state": {"method": "r²SCAN", "program": "dft", "energy_above_hull_meV_per_atom": 22, "band_gap_eV": 3.14, "band_gap_with_spin_orbit_eV": 2.69, "magnetic_order": "none"}, "notes_on_the_results": {"notes": ["With 2% less and more volume (steps of 0.02 in ln V), and the shape and atoms relaxed, the pressure changes by +3.68 and −3.36 GPa, which is a bulk modulus of 176 GPa.", "The r²SCAN gap changes by +18 meV when squeezed and by −24 meV when stretched, so dE/d ln V is −1.03 eV and dE/dP is 5.9 meV per GPa.", "The least direct gap changes by +37 meV when squeezed and by −43 meV when stretched, so its dE/d ln V is −2.00 eV and its dE/dP is 11.4 meV per GPa.", "The remaining notes are on the crystal's structure and ground state.", "The crystal lies 22 meV per atom above another structure of this formula, one from OQMD in space group Cc.", "Without spin–orbit coupling, a wide gap in r²SCAN of an oxide of Bi is typically within about 10% of the measured edge of absorption."]}, "run_times": {"this_property": ["r²SCAN relaxation in a fixed cell, 3 runs (22 atoms, 5×5×5 k-mesh): from 4 s (1 step) to 11 s (3 steps) on 16 vCPUs (AMD EPYC), summing to 23 s.", "r²SCAN single point with band energies, 3 runs (22 atoms, 3×3×3 k-mesh, bands at 10 k-points): 5 to 14 s each on 4 vCPUs, summing to 33 s.", "Together these used 8.3 vCPU-minutes."]}}